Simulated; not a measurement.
{"formula": "Rb2GeBr5Cl", "space_group": "I4mm", "property": "Bader charges", "method": {"name": "r²SCAN+rVV10, with Bader's analysis of the density", "program": "our DFT code", "known_error": "In our tests on over 100 crystals, our DFT code's and VASP's mean charges of an element differed by 0.01 e in the median, and by about 0.3 e at most, in perchlorates, where our DFT code's match a calculation with all the electrons."}, "notes": ["A Bader charge is not an oxidation state: in a salt it's usually smaller, and in an alloy it also counts how the atoms share the space.", "Our own script averages the atoms' charges, and gives any maximum of the density on a bond between two like atoms of a non-metal or metalloid to those atoms."], "caution": "The crystal's structure or ground state is in some doubt; see the notes after the results.", "structure": {"cell": {"a": 7.309, "c": 10.26}, "sites": [["Rb", "4b", 0, 0.5, 0], ["Ge", "2a", 0, 0, 0.2483], ["Br", "2a", 0, 0, 0.4913], ["Br", "8c", 0.2407, 0.2407, 0.2493], ["Cl", "2a", 0, 0, 0.0227]], "relaxed_in": "r²SCAN+rVV10", "starting_structure": "a calculated one from the Alexandria database"}, "values": {"mean_charges_e": {"Rb": 0.87, "Ge": 1.58, "Br": -0.54, "Cl": -0.62}, "mean_basin_volumes_Å3": {"Rb": 27.8, "Ge": 10.7, "Br": 35.3, "Cl": 31.4}}, "ground_state": {"method": "r²SCAN+rVV10", "program": "our DFT code", "energy_above_hull_meV_per_atom": 4, "magnetic_order": "none"}, "notes_on_the_results": {"notes": ["The remaining notes are on the crystal's structure and ground state.", "At its size, the gap in r²SCAN+rVV10 is typically 20 to 40% too narrow, by our tests, and can be under half the real one."]}, "run_times": {"this_property": ["Our DFT code, r²SCAN+rVV10 single point with Bader charges (9 atoms, 5×5×5 k-mesh): 27 s on 4 vCPUs (Intel Xeon)."]}}